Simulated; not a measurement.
{"formula": "Sr2Ga3Si", "space_group": "P-6m2", "property": "plasma frequency and Fermi velocity", "method": {"name": "r²SCAN", "program": "The DFT code and BoltzTraP2 26.3.1", "known_error": "In our tests on 28 metals, its plasma frequencies missed the measured ones by 13% in the median and were mostly too high, most of all in the magnets Fe and FeSn, at 1.7 and 2.6 times the measured."}, "notes": ["BoltzTraP2 interpolated the bands from 768 irreducible k-points. The sums over the Fermi surface are at 300 K, without spin–orbit coupling. The plasma frequency is Drude's, unscreened. All electrons are taken to have one mean free path λ, which isn't calculated. Correlations that make electrons heavier are left out."], "values": {"plasma_frequency_eV": 3.52, "rms_fermi_velocity_1e5_m_per_s": 5.66, "resistivity_times_mean_free_path_1e-16_ohm_m2": 23.7, "lowest_plasma_frequency_eV": 1.59, "highest_plasma_frequency_eV": 4.16, "resistivity_times_mean_free_path_along_best_axis_1e-16_ohm_m2": 17.3, "resistivity_times_mean_free_path_along_worst_axis_1e-16_ohm_m2": 92.5}, "structure": {"cell": {"a": 4.247, "c": 9.52}, "sites": [["Sr", "2g", 0, 0, 0.2458], ["Ga", "1c", "1/3", "2/3", 0], ["Ga", "1d", "1/3", "2/3", 0.5], ["Ga", "1e", "2/3", "1/3", 0], ["Si", "1f", "2/3", "1/3", 0.5]], "relaxed_in": "r²SCAN", "starting_structure": "a calculated one, made by putting other elements into a structure from the Materials Project or the Crystallography Open Database and relaxing it with the learned potential PET-OMat"}, "ground_state": {"method": "r²SCAN", "program": "dft", "energy_above_hull_meV_per_atom": 33, "magnetic_order": "none"}, "notes_on_the_results": {"notes": ["The plasma frequency is 4.16 eV in the ab plane and 1.59 along c, with a root mean square of 3.52. On their own k-mesh, these sums have 0.37 states per eV and atom at the Fermi level.", "The resistivity times λ is 17.3 × 10⁻¹⁶ Ω m² in the ab plane and 92.5 along c, with a harmonic mean of 23.7.", "The remaining notes are on the crystal's structure and ground state.", "The crystal lies 33 meV per atom above another structure of this formula, one from OQMD in space group Fmmm."]}, "run_times": {"this_property": ["r²SCAN single point with band energies, 2 runs (6 atoms, 324 k-points): 14 s (bands at 48 k-points) and 21 s (bands at 120 k-points) on 4 vCPUs (AMD EPYC).", "r²SCAN single point with band energies, 5 runs (6 atoms, 324 k-points): from 11 s (bands at 320 k-points) to 18 s (bands at 768 k-points) on 16 vCPUs (AMD EPYC), summing to 66 s.", "BoltzTraP2, band interpolation and Boltzmann transport, 4 runs (6 atoms, 4 bands): from 5 s (48 irreducible k-points) to 9 s (768 irreducible k-points) on 4 vCPUs (AMD EPYC), summing to 25 s.", "Together these used 22 vCPU-minutes."]}}